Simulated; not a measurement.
{"formula": "Ca2TiIrO6", "space_group": "P2_1/c", "property": "band gap", "method": {"name": "HSE06, without phonons or spin–orbit coupling", "program": "The DFT code (and the DFT code for the ground state's spin–orbit coupling)", "known_error": "In our one test on a magnet of a 4d or 5d metal HSE06's gap was about 2 eV wider than the measured one, and in 44 magnetic insulators of 3d metals it missed by 0.7 eV on average."}, "notes": ["The least direct gap is taken within one spin.", "HSE06's band edges were sought on its k-mesh, at points where the ground state's bands lie at or near their edges, and where its own levels pointed to a narrower gap. So a place that symmetry doesn't fix is usually taken from those bands, and is only rough.", "HSE06 with spin–orbit coupling isn't set up here for magnets.", "Spin–orbit coupling, which is left out, may change this gap.", "An atomic sphere holds only a third to three quarters of a 4d or 5d ion's spin.", "Coordinates of k are in the reciprocal axes of the conventional cell.", "The remaining notes are on the crystal's structure and ground state.", "The ground state's two gaps alone don't show whether spin–orbit coupling has inverted the bands.", "Without a U, r²SCAN can turn an insulating oxide or halide with moments into a metal.", "The magnetic orders were compared without spin–orbit coupling, which is strong on Ir, and can change which is lowest.", "r²SCAN can give a metal moments that are too large, or that the real one lacks, and can choose the wrong order."], "caution": "Some of these results are doubtful; see the notes after them.", "values": {"band_gap_eV": 1.03, "gap_type": "indirect", "valence_top_at": "near k = (0.5, 0.42, 0)", "conduction_bottom_at": "Γ", "least_direct_gap_eV": 1.17, "least_direct_gap_at": "near k = (0.5, 0.46, 0)", "band_gap_with_spin_orbit_eV": null, "sizes_of_the_largest_moments_within_atomic_spheres_μB": {"Ir": 0.49}}, "structure": {"cell": {"a": 5.37, "b": 5.498, "c": 9.342, "beta": 124.99}, "sites": [["Ca", "4e", 0.2616, 0.0495, 0.7503], ["Ti", "2a", 0, 0, 0], ["Ir", "2d", 0.5, 0, 0.5], ["O", "4e", 0.1644, 0.0215, 0.2472], ["O", "4e", 0.2456, 0.7104, 0.0442], ["O", "4e", 0.3359, 0.2038, 0.0424]], "relaxed_in": "r²SCAN", "starting_structure": "a calculated one from the Materials Project"}, "ground_state": {"method": "r²SCAN", "program": "The DFT code, and the DFT code for spin–orbit coupling, in r²SCAN's locally collinear form", "energy_above_hull_meV_per_atom": 23, "band_gap_eV": 0.0, "band_gap_with_spin_orbit_eV": 0.08, "magnetic_order": "ferromagnetic"}, "notes_on_the_results": {"notes": ["Both edges belong to the minority spin.", "HSE06 can hold up moments and open a false gap in a compound of a 4d or 5d metal that is really a metal, as many ruthenates and molybdates are.", "The structure was relaxed as a metal's, since r²SCAN leaves it no gap.", "The remaining notes are on the crystal's structure and ground state.", "Spin–orbit coupling takes the ground state's largest spin moment from 0.44 to 0.10 μB.", "The run with the coupling has a gap of 0.08 eV, and the ground state has none without it, where one under 0.05 eV counts as none. The run with the coupling was started afresh, and also from larger moments. The starts ended within 0.1 meV per atom of each other, and the first is given. With the coupling, single spins ended up to 86° from their starting order and axis, so its changes include that.", "With spin–orbit coupling, Ir's spin density can point many ways within each atom, and r²SCAN has no unique form for that. The run with it takes the locally collinear form, which follows the spin's direction at each point. The gap and Ir's spin can depend strongly on that choice, and on the code. The projected form, which is the DFT code's default and takes only the spin along one axis, tends to give narrower gaps, and the multicollinear form wider ones. None is known to be the most accurate."]}, "run_times": {"this_property": ["HSE06 single point with band energies, 3 runs (20 atoms, 64 k-points, spin-polarised): from 2.8 min (bands at 5 k-points) to 2.9 min (bands at 10 k-points) on 16 vCPUs (AMD EPYC), summing to 8.5 min."]}}